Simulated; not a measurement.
{"series": "Core levels of the products of the adsorption of compounds of Al on bare Ta(110)", "what_changes": "the ligands", "about": "These values are gathered from the members' own records, and the series may have further members that aren't given here. A pair of members is compared in the methods that have both. The methods disagree on it if two put it in opposite orders, each by more than any stated margin, and it's otherwise too close to tell if one is within that margin. Signs are counted likewise. A percentage is null where the mean size is within the margin. Agreement between methods doesn't show that they're right.", "quantities": [{"quantity": "Al 2p3/2 binding energy from the Fermi level, in eV", "methods_and_checks": ["Plane-wave PAW DFT in VASP 6.6.1, as the difference of total energies with and without a core hole, corrected on a surface for the hole's periodic images. Each functional takes the same structure, which r²SCAN+rVV10 in our DFT code relaxed, mostly from a learned potential's proposal. Each element's binding energies are tied to one measured line, so the functionals' agreement on their size shows little, and it's their changes between members that test them. The runs have a frozen core, and on our test molecules r²SCAN's 2p shifts of Al, Si, P and S were on average 6 to 7% larger than all-electron PySCF's, by up to 0.6 eV, and some metals' were off by as large a share or more. A small shift whose initial- and final-state parts nearly cancel can be off by a larger one. A member with unlike atoms of an element gives the sort that its note names. Unless the quantity names an element, that atom can be of another element from one member to the next, as the one that binds comes first. Outside metals each face has its own zero, its vacuum level, so a change of binding energy between faces includes that of their potentials, and spectra wouldn't show it as it stands. Members can differ in their site and coverage, and their own records have the known errors."], "members": [{"member": "AlCl3", "note": "2p3/2 of Al, bonded to 4 Ta of the surface; its sort is unchecked against measurements", "r²SCAN": 71.65, "RPBE": 71.79, "PBEsol": 71.93}, {"member": "AlMe2Cl", "note": "2p3/2 of Al in C2H5Al, bonded to 2 C, and to 3 Ta of the surface; its sort is unchecked against measurements", "r²SCAN": 72.44, "RPBE": 72.51, "PBEsol": 72.53}, {"member": "AlMe3", "note": "2p3/2 of Al in C2H5Al, bonded to 2 C, and to 2 Ta of the surface; its sort is unchecked against measurements", "r²SCAN": 72.31, "RPBE": 72.39, "PBEsol": 72.42}, {"member": "AlMe2(OiPr)", "note": "2p3/2 of Al in C5H12AlO, bonded to O and 2 C, and to 2 Ta of the surface; its sort is unchecked against measurements", "r²SCAN": 72.86, "RPBE": 72.9, "PBEsol": 72.87}], "agreement": {"margin": 0.1, "all methods": {"on_each_member's_sign": {"agree": 4, "disagree": 0}, "on_each_pair's_order": {"agree": 6, "disagree": 0}}, "RPBE against r²SCAN": {"on_each_member's_sign": {"agree": 4, "disagree": 0}, "on_each_pair's_order": {"agree": 6, "disagree": 0}, "mean_difference": 0.0825, "mean_absolute_difference_as_percent_of_the_mean_size": 0.1, "mean_absolute_difference_in_changes_between_members_as_percent_of_their_mean_size": 8.2}, "PBEsol against r²SCAN": {"on_each_member's_sign": {"agree": 4, "disagree": 0}, "on_each_pair's_order": {"agree": 6, "disagree": 0}, "mean_difference": 0.123, "mean_absolute_difference_as_percent_of_the_mean_size": 0.2, "mean_absolute_difference_in_changes_between_members_as_percent_of_their_mean_size": 22.1}}}, {"quantity": "shift of the named atom's line from the free molecule's, in eV", "methods_and_checks": ["Plane-wave PAW DFT in VASP 6.6.1, as the difference of total energies with and without a core hole, corrected on a surface for the hole's periodic images. Each functional takes the same structure, which r²SCAN+rVV10 in our DFT code relaxed, mostly from a learned potential's proposal. Each element's binding energies are tied to one measured line, so the functionals' agreement on their size shows little, and it's their changes between members that test them. The runs have a frozen core, and on our test molecules r²SCAN's 2p shifts of Al, Si, P and S were on average 6 to 7% larger than all-electron PySCF's, by up to 0.6 eV, and some metals' were off by as large a share or more. A small shift whose initial- and final-state parts nearly cancel can be off by a larger one. A member with unlike atoms of an element gives the sort that its note names. Unless the quantity names an element, that atom can be of another element from one member to the next, as the one that binds comes first. Outside metals each face has its own zero, its vacuum level, so a change of binding energy between faces includes that of their potentials, and spectra wouldn't show it as it stands. Members can differ in their site and coverage, and their own records have the known errors."], "members": [{"member": "AlCl3", "note": "2p3/2 of Al, bonded to 4 Ta of the surface; counted from free AlCl3's Al bonded to 3 Cl; its sort is unchecked against measurements", "r²SCAN": -6.1, "RPBE": -5.94, "PBEsol": -5.6}, {"member": "AlMe2Cl", "note": "2p3/2 of Al in C2H5Al, bonded to 2 C, and to 3 Ta of the surface; counted from free AlMe2Cl's Al bonded to 2 C and Cl; its sort is unchecked against measurements", "r²SCAN": -3.13, "RPBE": -3.17, "PBEsol": -2.95}, {"member": "AlMe3", "note": "2p3/2 of Al in C2H5Al, bonded to 2 C, and to 2 Ta of the surface; counted from free AlMe3's Al bonded to 3 C; its sort is unchecked against measurements", "r²SCAN": -2.14, "RPBE": -2.23, "PBEsol": -2.02}, {"member": "AlMe2(OiPr)", "note": "2p3/2 of Al in C5H12AlO, bonded to O and 2 C, and to 2 Ta of the surface; counted from free AlMe2(OiPr)'s Al bonded to O and 2 C; its sort is unchecked against measurements", "r²SCAN": -1.69, "RPBE": -1.78, "PBEsol": -1.62}], "agreement": {"margin": 0.1, "all methods": {"on_each_member's_sign": {"agree": 4, "disagree": 0}, "on_each_pair's_order": {"agree": 6, "disagree": 0}}, "RPBE against r²SCAN": {"on_each_member's_sign": {"agree": 4, "disagree": 0}, "on_each_pair's_order": {"agree": 6, "disagree": 0}, "mean_difference": -0.015, "mean_absolute_difference_as_percent_of_the_mean_size": 2.9, "mean_absolute_difference_in_changes_between_members_as_percent_of_their_mean_size": 5.6}, "PBEsol against r²SCAN": {"on_each_member's_sign": {"agree": 4, "disagree": 0}, "on_each_pair's_order": {"agree": 6, "disagree": 0}, "mean_difference": 0.217, "mean_absolute_difference_as_percent_of_the_mean_size": 6.7, "mean_absolute_difference_in_changes_between_members_as_percent_of_their_mean_size": 9.5}}}, {"quantity": "Cl 2p3/2 binding energy from the Fermi level, in eV", "methods_and_checks": ["Plane-wave PAW DFT in VASP 6.6.1, as the difference of total energies with and without a core hole, corrected on a surface for the hole's periodic images. Each functional takes the same structure, which r²SCAN+rVV10 in our DFT code relaxed, mostly from a learned potential's proposal. Each element's binding energies are tied to one measured line, so the functionals' agreement on their size shows little, and it's their changes between members that test them. The runs have a frozen core, and on our test molecules r²SCAN's 2p shifts of Al, Si, P and S were on average 6 to 7% larger than all-electron PySCF's, by up to 0.6 eV, and some metals' were off by as large a share or more. A small shift whose initial- and final-state parts nearly cancel can be off by a larger one. A member with unlike atoms of an element gives the sort that its note names. Unless the quantity names an element, that atom can be of another element from one member to the next, as the one that binds comes first. Outside metals each face has its own zero, its vacuum level, so a change of binding energy between faces includes that of their potentials, and spectra wouldn't show it as it stands. Members can differ in their site and coverage, and their own records have the known errors."], "members": [{"member": "AlCl3", "note": "2p3/2 of Cl, bonded to 3 Ta of the surface; the mean of 2 at 199.51 and 1 at 199.92 in r²SCAN; its sort is unchecked against measurements", "r²SCAN": 199.64, "RPBE": 199.67, "PBEsol": 199.69}, {"member": "AlMe2Cl", "note": "2p3/2 of Cl, bonded to 3 Ta of the surface; its sort is unchecked against measurements", "r²SCAN": 199.74, "RPBE": 199.76, "PBEsol": 199.79}], "agreement": {"margin": 0.1, "all methods": {"on_each_member's_sign": {"agree": 2, "disagree": 0}, "on_each_pair's_order": {"agree": 0, "disagree": 0, "too_close_to_tell": 1}}, "RPBE against r²SCAN": {"on_each_member's_sign": {"agree": 2, "disagree": 0}, "on_each_pair's_order": {"agree": 0, "disagree": 0, "too_close_to_tell": 1}, "mean_difference": 0.025, "mean_absolute_difference_as_percent_of_the_mean_size": 0.0, "mean_absolute_difference_in_changes_between_members_as_percent_of_their_mean_size": 10.0}, "PBEsol against r²SCAN": {"on_each_member's_sign": {"agree": 2, "disagree": 0}, "on_each_pair's_order": {"agree": 0, "disagree": 0, "too_close_to_tell": 1}, "mean_difference": 0.05, "mean_absolute_difference_as_percent_of_the_mean_size": 0.0, "mean_absolute_difference_in_changes_between_members_as_percent_of_their_mean_size": 0.0}}}, {"quantity": "shift from the substrate's own line, of a surface atom that the species has changed, in eV", "methods_and_checks": ["Plane-wave PAW DFT in VASP 6.6.1, as the difference of total energies with and without a core hole, corrected on a surface for the hole's periodic images. Each functional takes the same structure, which r²SCAN+rVV10 in our DFT code relaxed, mostly from a learned potential's proposal. Each element's binding energies are tied to one measured line, so the functionals' agreement on their size shows little, and it's their changes between members that test them. The runs have a frozen core, and on our test molecules r²SCAN's 2p shifts of Al, Si, P and S were on average 6 to 7% larger than all-electron PySCF's, by up to 0.6 eV, and some metals' were off by as large a share or more. A small shift whose initial- and final-state parts nearly cancel can be off by a larger one. A member with unlike atoms of an element gives the sort that its note names. Unless the quantity names an element, that atom can be of another element from one member to the next, as the one that binds comes first. Outside metals each face has its own zero, its vacuum level, so a change of binding energy between faces includes that of their potentials, and spectra wouldn't show it as it stands. Members can differ in their site and coverage, and their own records have the known errors."], "members": [{"member": "AlCl3", "note": "4f7/2 of surface Ta bonded to 10 Ta, and to Cl of the species; its sort is unchecked against measurements", "r²SCAN": 0.47, "RPBE": 0.43, "PBEsol": 0.43}, {"member": "AlMe2Cl", "note": "4f7/2 of surface Ta bonded to H and 10 Ta, and to C and Al of the species; its sort is unchecked against measurements", "r²SCAN": 0.63, "RPBE": 0.58, "PBEsol": 0.55}, {"member": "AlMe3", "note": "4f7/2 of surface Ta bonded to H and 10 Ta, and to C of the species; its sort is unchecked against measurements", "r²SCAN": 0.47, "RPBE": 0.43, "PBEsol": 0.44}, {"member": "AlMe2(OiPr)", "note": "4f7/2 of surface Ta bonded to 10 Ta, and to O of the species; its sort is unchecked against measurements", "r²SCAN": 0.55, "RPBE": 0.52, "PBEsol": 0.52}], "agreement": {"margin": 0.1, "all methods": {"on_each_member's_sign": {"agree": 4, "disagree": 0}, "on_each_pair's_order": {"agree": 2, "disagree": 0, "too_close_to_tell": 4}}, "RPBE against r²SCAN": {"on_each_member's_sign": {"agree": 4, "disagree": 0}, "on_each_pair's_order": {"agree": 2, "disagree": 0, "too_close_to_tell": 4}, "mean_difference": -0.04, "mean_absolute_difference_as_percent_of_the_mean_size": 7.5, "mean_absolute_difference_in_changes_between_members_as_percent_of_their_mean_size": null}, "PBEsol against r²SCAN": {"on_each_member's_sign": {"agree": 4, "disagree": 0}, "on_each_pair's_order": {"agree": 2, "disagree": 0, "too_close_to_tell": 4}, "mean_difference": -0.045, "mean_absolute_difference_as_percent_of_the_mean_size": 8.5, "mean_absolute_difference_in_changes_between_members_as_percent_of_their_mean_size": null}}}, {"quantity": "C 1s binding energy from the Fermi level, in eV", "methods_and_checks": ["Plane-wave PAW DFT in VASP 6.6.1, as the difference of total energies with and without a core hole, corrected on a surface for the hole's periodic images. Each functional takes the same structure, which r²SCAN+rVV10 in our DFT code relaxed, mostly from a learned potential's proposal. Each element's binding energies are tied to one measured line, so the functionals' agreement on their size shows little, and it's their changes between members that test them. The runs have a frozen core, and on our test molecules r²SCAN's 2p shifts of Al, Si, P and S were on average 6 to 7% larger than all-electron PySCF's, by up to 0.6 eV, and some metals' were off by as large a share or more. A small shift whose initial- and final-state parts nearly cancel can be off by a larger one. A member with unlike atoms of an element gives the sort that its note names. Unless the quantity names an element, that atom can be of another element from one member to the next, as the one that binds comes first. Outside metals each face has its own zero, its vacuum level, so a change of binding energy between faces includes that of their potentials, and spectra wouldn't show it as it stands. Members can differ in their site and coverage, and their own records have the known errors."], "members": [{"member": "AlMe2Cl", "note": "1s of C in C2H5Al, bonded to 2 H and Al, and to 2 Ta of the surface; its sort is unchecked against measurements", "r²SCAN": 283.14, "RPBE": 283.25, "PBEsol": 283.38}, {"member": "AlMe3", "note": "1s of C in C2H5Al, bonded to 2 H and Al, and to 3 Ta of the surface; its sort is unchecked against measurements", "r²SCAN": 283.4, "RPBE": 283.51, "PBEsol": 283.65}, {"member": "AlMe2(OiPr)", "note": "1s of C in C5H12AlO, bonded to 2 H and Al, and to 3 Ta of the surface; its sort is unchecked against measurements", "r²SCAN": 283.33, "RPBE": 283.43, "PBEsol": 283.55}], "agreement": {"margin": 0.1, "all methods": {"on_each_member's_sign": {"agree": 3, "disagree": 0}, "on_each_pair's_order": {"agree": 2, "disagree": 0, "too_close_to_tell": 1}}, "RPBE against r²SCAN": {"on_each_member's_sign": {"agree": 3, "disagree": 0}, "on_each_pair's_order": {"agree": 2, "disagree": 0, "too_close_to_tell": 1}, "mean_difference": 0.107, "mean_absolute_difference_as_percent_of_the_mean_size": 0.0, "mean_absolute_difference_in_changes_between_members_as_percent_of_their_mean_size": 3.8}, "PBEsol against r²SCAN": {"on_each_member's_sign": {"agree": 3, "disagree": 0}, "on_each_pair's_order": {"agree": 2, "disagree": 0, "too_close_to_tell": 1}, "mean_difference": 0.237, "mean_absolute_difference_as_percent_of_the_mean_size": 0.1, "mean_absolute_difference_in_changes_between_members_as_percent_of_their_mean_size": 11.5}}}]}